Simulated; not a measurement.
{"formula": "ZnIn2SnP4", "space_group": "I-42m", "property": "shifts of the vibrations at Γ with pressure", "method": {"name": "harmonic modes at Γ, from force constants by perturbation theory in r²SCAN, in cells with 2% less and more volume, with the shape and atoms relaxed", "program": "The DFT code, with our own scripts for the modes and their slopes", "known_error": "In our tests on 14 insulators without moments, half of 62 measured slopes, all under 10 cm⁻¹ per GPa, were met within 0.4, and nine in ten within 1.1."}, "notes": ["A Grüneisen parameter is −d ln ν/d ln V, and a slope is that times the frequency over the bulk modulus, both at zero pressure and 0 K.", "In our tests, two codes' Grüneisen parameters differed by up to 0.15 for lines above 170 cm⁻¹, and mostly by up to 0.4 for those from 90 to 150, and none under 90 was compared. For a line near 90 cm⁻¹ that pressure softens fast, they were −5.9 and −4.4.", "Polar modes are taken at their transverse frequencies.", "The values leave out spin–orbit coupling."], "values": {"highest_mode_slope_cm-1_per_GPa": 6.2, "highest_mode_gruneisen_parameter": 1.23, "least_gruneisen_parameter_of_modes_from_50_cm-1": -1.1, "modes": [{"frequency_cm-1": 77, "symmetry": "E", "allowed_in": "Raman and infrared", "gruneisen_parameter": -1.1, "slope_cm-1_per_GPa": -1.2, "kinetic_energy_and_motion": "In 41%, Sn 24%, Zn 21%"}, {"frequency_cm-1": 85, "symmetry": "B1", "allowed_in": "Raman", "gruneisen_parameter": 0.0, "slope_cm-1_per_GPa": 0.1, "kinetic_energy_and_motion": "In 90%"}, {"frequency_cm-1": 99, "symmetry": "B2", "allowed_in": "Raman and infrared", "gruneisen_parameter": 0.1, "slope_cm-1_per_GPa": 0.2, "kinetic_energy_and_motion": "Zn 48%, Sn 42%"}, {"frequency_cm-1": 106, "symmetry": "E", "allowed_in": "Raman and infrared", "gruneisen_parameter": 0.1, "slope_cm-1_per_GPa": 0.1, "kinetic_energy_and_motion": "In 60%"}, {"frequency_cm-1": 166, "symmetry": "E", "allowed_in": "Raman and infrared", "gruneisen_parameter": 1.4, "slope_cm-1_per_GPa": 3.2, "kinetic_energy_and_motion": "Zn 43%, In 33%, Sn 23%"}, {"frequency_cm-1": 190, "symmetry": "B2", "allowed_in": "Raman and infrared", "gruneisen_parameter": 1.09, "slope_cm-1_per_GPa": 2.9, "kinetic_energy_and_motion": "In 46%, Zn 28%, Sn 26%"}, {"frequency_cm-1": 296, "symmetry": "A1", "allowed_in": "Raman", "gruneisen_parameter": 1.45, "slope_cm-1_per_GPa": 6.1, "kinetic_energy_and_motion": "P 100%; stretches Zn–P and Sn–P"}, {"frequency_cm-1": 304, "symmetry": "E", "allowed_in": "Raman and infrared", "gruneisen_parameter": 1.44, "slope_cm-1_per_GPa": 6.2, "kinetic_energy_and_motion": "P 77%; stretches Zn–P"}, {"frequency_cm-1": 305, "symmetry": "B2", "allowed_in": "Raman and infrared", "gruneisen_parameter": 1.42, "slope_cm-1_per_GPa": 6.1, "kinetic_energy_and_motion": "P 76%; stretches Zn–P"}, {"frequency_cm-1": 305, "symmetry": "A2", "allowed_in": "neither Raman nor infrared", "gruneisen_parameter": 1.22, "slope_cm-1_per_GPa": 5.2, "kinetic_energy_and_motion": "P 100%"}, {"frequency_cm-1": 315, "symmetry": "E", "allowed_in": "Raman and infrared", "gruneisen_parameter": 1.5, "slope_cm-1_per_GPa": 6.7, "kinetic_energy_and_motion": "P 86%"}, {"frequency_cm-1": 327, "symmetry": "E", "allowed_in": "Raman and infrared", "gruneisen_parameter": 1.33, "slope_cm-1_per_GPa": 6.2, "kinetic_energy_and_motion": "P 87%; stretches Sn–P"}, {"frequency_cm-1": 330, "symmetry": "A1", "allowed_in": "Raman", "gruneisen_parameter": 1.23, "slope_cm-1_per_GPa": 5.8, "kinetic_energy_and_motion": "P 100%"}, {"frequency_cm-1": 339, "symmetry": "B2", "allowed_in": "Raman and infrared", "gruneisen_parameter": 1.38, "slope_cm-1_per_GPa": 6.6, "kinetic_energy_and_motion": "P 90%; stretches Sn–P"}, {"frequency_cm-1": 354, "symmetry": "B1", "allowed_in": "Raman", "gruneisen_parameter": 1.23, "slope_cm-1_per_GPa": 6.2, "kinetic_energy_and_motion": "P 90%"}], "bulk_modulus_GPa": 71, "percent_change_of_axes_for_1_percent_of_volume": {"a": 0.34, "c": 0.31}}, "structure": {"cell": {"a": 5.775, "c": 11.587}, "sites": [["Zn", "2a", 0, 0, 0], ["In", "4d", 0, 0.5, 0.25], ["Sn", "2b", 0, 0, 0.5], ["P", "8i", 0.2401, 0.2401, 0.1189]], "relaxed_in": "r²SCAN", "starting_structure": "a calculated one, made by putting other elements into a structure from the Materials Project or the Crystallography Open Database and relaxing it with the learned potential PET-OMat"}, "ground_state": {"method": "r²SCAN", "program": "dft", "energy_above_hull_meV_per_atom": 8, "magnetic_order": "none"}, "notes_on_the_results": {"notes": ["A separate calculation of its harmonic spectrum, by frozen waves, found no imaginary mode at its own wavevectors.", "The remaining notes are on the crystal's structure and ground state.", "At its size, the gap in r²SCAN is typically 20 to 40% too narrow, by our tests, and can be under half the real one."]}, "run_times": {"this_property": ["r²SCAN relaxation in a fixed cell, 5 runs (8 atoms, 200 k-points): from 10 s (1 step) to 28 s (3 steps) on 4 vCPUs (AMD EPYC), summing to 85 s.", "r²SCAN DFPT Γ-point phonons with their ground state, 3 runs (8 atoms, 147 k-points): 18 to 20 s each on 16 vCPUs (AMD EPYC), summing to 57 s.", "Together these used 21 vCPU-minutes."]}}